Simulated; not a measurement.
{"formula": "Sr2Au3Ga4Ge", "space_group": "P-4m2", "property": "optical response and colour of a metal", "method": {"name": "r²SCAN", "program": "dft", "known_error": "In our tests on 21 metals, its reflectance near 633 nm missed the measured one by 4 percentage points in the median, but by 19 to 28 in copper, TiN and AuAl₂, and in an earlier test by 38 in VN."}, "notes": ["The spectrum is that of independent particles, without local fields or spin–orbit coupling. The free electrons' damping isn't calculated, but taken as 0.1 eV. The transitions between bands are smeared by 0.1 eV, and their lifetimes, which would smooth peaks and dips, are left out.", "A reflectance is a flat surface's at normal incidence, and the colour is that of its mirror reflection in daylight. They and ε are means over polarisations. The film is free-standing and has that mean ε, and the sunlight is AM1.5G. The sphere is far smaller than the wavelength, and a value for a range is a mean over photon energy.", "r²SCAN puts the filled d bands of Au too high, so any transitions from them begin too low, in a true metal by some tenths of an eV.", "The lowest plasmon is taken as the first energy at which ε₁ rises through zero with an ε₂ under 2, or under 5 if that zero is sharp. The strongest peak of energy loss can lie far higher. Over 8 eV ε₁ often grazes zero, so the plasmon can be many eV wide, and another zero could have counted. Its energy hasn't been tested against measurement."], "structure": {"cell": {"a": 4.467, "c": 10.702}, "sites": [["Sr", "2g", 0, 0.5, 0.2499], ["Au", "1a", 0, 0, 0], ["Au", "2g", 0, 0.5, 0.6278], ["Ga", "1c", 0.5, 0.5, 0.5], ["Ga", "1d", 0, 0, 0.5], ["Ga", "2g", 0, 0.5, 0.8668], ["Ge", "1b", 0.5, 0.5, 0]], "relaxed_in": "r²SCAN", "starting_structure": "a calculated one from the Alexandria database"}, "values": {"unscreened_plasma_energy_of_free_electrons_eV": 4.74, "least_unscreened_plasma_energy_over_polarisations_eV": 2.94, "polarisation_of_plasmon_and_onset": "across c", "lowest_plasmon_eV": 12.53, "interband_onset_eV": null, "reflectance_percent": {"450 nm": 53, "550 nm": 60, "633 nm": 66, "650 nm": 66}, "permittivity_at_633_nm": {"ε1": -11, "ε2": 17}, "interband_ε2": {"0.5 eV": 76, "0.75 eV": 65, "1 eV": 38, "1.25 eV": 34, "1.5 eV": 25, "2 eV": 16, "3 eV": 9.8, "5 eV": 5.4}, "plasmonic_quality_−ε1/ε2_at_633_nm": 0.65, "colour_CIELAB": {"L*": 82, "a*": 1, "b*": 7, "C*": 7}, "sunlight_absorbed_by_an_opaque_piece_percent": 33, "daylight_through_a_10_nm_film_percent": 30, "width_of_hyperbolic_range_eV": 0.0, "absorption_of_a_small_sphere_in_water_um2_per_um3": {"400 to 700 nm": 21, "700 to 1350 nm": 4.2}, "mean_interband_ε2_from_800_to_2500_nm": 46}, "ground_state": {"method": "r²SCAN", "program": "dft", "energy_above_hull_meV_per_atom": 8, "magnetic_order": "none"}, "notes_on_the_results": {"notes": ["The free electrons' plasma energy is 4.74 eV (5.4 across c and 2.9 along c). The plasmon is given for light polarised across c, where the crystal conducts best. With the transitions between bands, the lowest plasmon lies at 12.53 eV, where that polarisation's ε₁ rises through zero and ε₂, with the free electrons' part, is 0.81.", "For light polarised across c, the ε₂ of the transitions between bands is already over 1 at 0.3 eV, the lowest energy that is looked at, so no onset is given. A clear window, in which it stays under 1 just above the plasmon, is looked for only where the plasmon lies under 5 eV.", "At 633 nm, depending on the polarisation, it reflects 68% across c and 61% along c, a contrast of 8 points by the unrounded values.", "The absorption of a small sphere of it in water has no strong, clear peak between 0.5 and 5 eV, but rises to 96 μm² per μm³ by 5 eV. The sphere's plasmon needs ε₁ near −3.5 and a small ε₂.", "From 0.36 eV to 0.67 eV, ε₁ is negative for one polarisation and positive for another, and that is the widest of several such stretches. But to count as hyperbolic it has to be larger in size than ε₂ in both, and no such range is 0.05 eV wide. Within that stretch it comes nearest at 0.48 eV, where ε is −94 + 101i across c and 28 + 81i along c."]}, "run_times": {"this_property": ["r²SCAN single point with independent-particle optics (10 atoms, 294 k-points, 71 empty bands, k·p interpolation between the k-points): 17 min on 4 vCPUs (AMD EPYC)."]}}